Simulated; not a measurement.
{"step": "Si–H + H in a bond of the channel → bare Si + H₂, in a cell of charge +1", "site": "a dangling bond on Si, backed by two Si and one O", "place": "0.5 Å into the Si from interface 1, the upper (001) face of Si under SiO₂", "stack": "HfO₂/SiO₂ on Si(001) (model 2)", "series": ["H that takes the H off one passivated site (at H100, a dangling bond on Si, backed by two Si and one O) in a stack of HfO₂/SiO₂ on Si(001) (model 2), by that H"], "model": "The clean cell has 289 atoms and is 10.9 × 10.9 Å in the plane. It repeats 16 Å of Si, 6 Å of amorphous SiO₂, 11 Å of amorphous HfO₂ and 6 Å of amorphous SiO₂, with no vacuum. The cell is a periodic stack of 16 Å of Si(001), at its own r²SCAN lattice in the plane, and 11 Å of amorphous HfO₂, of about 9.3 g/cm³, with 6 Å of amorphous SiO₂ between them on each side. The channel's two faces have 24 Si–O and 4 Si–H bonds, and 2 Si–Si between their own atoms. The film has just enough oxygen to close every shell. The learned potentials NEP89 and PET-MAD melted the film and cooled it over about 160 ps, with restraints that kept the faces' chosen bonds, the layers and a small dipole, and kept it from crystallising. It was chosen from several such quenches for a clean gap and a weak field in the channel, in r²SCAN. r²SCAN made and undid 48 defects in it, to let it settle, and relaxed its atoms and its period. A real interface has many local structures, and this is only one model. The disorder of so small a cell leaves a built-in field of about 0.6 V/nm in the film, in HSE06, which shifts its levels with depth.", "method": "Plane-wave PAW DFT in our DFT code, with waves that fade out about a cutoff of 510 eV and end at 561, the one k-point (¼, ¼, ¼) and 0.01 eV of Gaussian smearing. A model of springs sketched routes for this step, with its possible partners and the sides from which they meet. A learned potential followed those, and proposed 4 routes. The meta-GGA r²SCAN took a single point at each one's top, and relaxed the ends of each, with all atoms free in a fixed lattice. It ran a climbing-image nudged elastic band of five inner images on 3 of them, and the one with about the lowest top is given, with a preference for the named bonds and for low ends. The screened hybrid HSE06 then relaxed that route's ends and band again. The values in the double range-separated hybrid HISS are single points on HSE06's structures. A charge's periodic images are removed by this study's own solution of Komsa and Pasquarello's model for layered dielectrics. A band edge is the bulk's in the same functional, lined up by the potential in its layer. Every functional's start, top and end were solved with a search for lower electronic states. This is one step at one site of one model, and another mechanism can be lower. The energies have no vibrations, tunnelling or temperature.", "known_errors": "Against 10 measured activation energies of H₂'s reaction with dangling bonds and of the H's loss, with zero-point terms, HSE06 was 0.35 eV off on average (16% of their size). That missed our marks, but beat predicting no change between like cases. The others' mean misses were: HISS 0.36 eV (17%), r²SCAN 0.39 eV (18%). At the Si and Ge of a channel, its barriers counted from H₂ in the gas were on average 0.33 eV too low (21%), and its energies to free an H atom 0.48 eV too high (18%). Some of the measured barriers count from H₂ dissolved in the oxide, which could move that first error by 0.1 eV (6%) either way. Those are all in Si, SiGe, SiC or SiO₂, and no other material's, passivant's or step's energy was checked. This stack's HSE06 barrier for holes from Si into amorphous SiO₂, as a mean over its interfaces, is 0.63 eV (14%) under the median of 4 laboratories' measurements. This stack's HSE06 barrier for holes from amorphous HfO₂ into amorphous SiO₂, as a mean over its interfaces, is 0.32 eV (32%) under the median of 2 laboratories' measurements. This stack's HSE06 barrier for electrons from the valence edge of Si into amorphous SiO₂, as a mean over its interfaces, is 0.60 eV (14%) under the median of 2 laboratories' measurements. In 162 cases drawn at random, a wider search from another seed found a top over 0.1 eV lower in r²SCAN for 11, by up to 1.05 eV (65% of its barrier). In 124 cases, VASP's r²SCAN barrier on the same structures differed by 0.01 eV on average (0.9%). A site alone was relaxed once from the clean stack's structure, with no search for lower forms. ", "conventions": "The reaction energy is the end's less the start's. Each is this route's own local minimum, with the reactants or the products side by side, and their lowest form can lie well under it. Atoms keep their numbers in the clean stack, but for added ones and the site's own H, which follow those, and z runs across the layers. Each near atom is given in one periodic image, so a bond may cross the cell's edge. An IAO charge is an atom's charge in our DFT code's intrinsic atomic orbitals. This thin cell's gap is wider than the bulk's, so it can hold a carrier on atoms that it would leave in a thick layer.", "bonds_in_HSE06": {"broken": ["Si83–H291", "Si89–H290", "Si89–H291"], "formed": ["Si83–Si89", "H290–H291"]}, "barrier_eV": {"HSE06": 1.18, "HISS": 1.34, "r²SCAN": 1.15}, "reverse_barrier_eV": {"HSE06": 0.76, "HISS": 0.82, "r²SCAN": 0.74}, "reaction_energy_eV": {"HSE06": 0.42, "HISS": 0.52, "r²SCAN": 0.41}, "eV over the neutral dangling bond alone, H₂ in the gas and a hole at the valence edge of Si": {"start": {"HSE06": -0.72, "HISS": -0.96, "r²SCAN": -0.46}, "top": {"HSE06": 0.45, "HISS": 0.38, "r²SCAN": 0.69}, "end": {"HSE06": -0.31, "HISS": -0.44, "r²SCAN": -0.05}}, "agreement_of_the_functionals": {"spread_of_the_barrier": "0.19 eV, or 16% of HSE06's barrier", "all_give_the_reaction_energy_one_sign": true}, "paths": {"HSE06": {"distance_along_it_angstrom": [0.0, 0.54, 1.25, 1.72, 2.05, 2.74, 3.43], "uncorrected_energy_eV": [0.0, 0.18, 1.17, 0.71, 0.56, 0.43, 0.42], "lengths_angstrom": {"Si83–Si89": [2.99, 2.72, 2.4, 2.29, 2.28, 2.28, 2.28], "Si83–H291": [1.62, 1.61, 2.06, 2.51, 2.78, 3.25, 3.76], "Si89–H290": [1.48, 1.47, 1.61, 1.93, 2.11, 2.41, 2.64], "Si89–H291": [1.61, 1.64, 1.6, 1.83, 2.0, 2.32, 2.64], "Si92–H291": [2.83, 2.62, 2.84, 3.08, 3.23, 3.61, 4.04], "H290–H291": [2.23, 1.9, 1.11, 0.79, 0.77, 0.76, 0.75]}}, "r²SCAN": {"distance_along_it_angstrom": [0.0, 0.68, 1.31, 1.95, 3.2, 3.49, 4.1], "uncorrected_energy_eV": [0.0, 0.29, 1.14, 0.64, 0.43, 0.42, 0.42], "lengths_angstrom": {"Si83–Si89": [3.01, 2.63, 2.39, 2.28, 2.28, 2.28, 2.28], "Si83–H291": [1.63, 1.64, 2.1, 2.7, 3.52, 3.71, 4.09], "Si89–H290": [1.48, 1.48, 1.62, 2.07, 2.77, 2.86, 3.0], "Si89–H291": [1.61, 1.65, 1.6, 1.95, 2.59, 2.74, 2.98], "Si92–H291": [2.85, 2.59, 2.87, 3.2, 3.8, 3.89, 4.17], "H290–H291": [2.25, 1.83, 1.11, 0.77, 0.75, 0.75, 0.75]}}}, "hydrogen's_vibrations_in_r²SCAN": {"moving_atoms_with_all_others_held": ["H290", "H291"], "harmonic_modes_per_cm": {"start": [525, 600, 745, 990, 1856, 2176], "top": ["1117i", 444, 629, 955, 1738, 1765], "end": [43, 98, 130, 165, 290, 4352]}, "zero_point_energy_to_add_eV": {"barrier": {"H": -0.084, "D": -0.06}, "reverse_barrier": {"H": 0.028, "D": 0.02}, "reaction_energy": {"H": -0.112, "D": -0.08}}}, "rates": {"about": "Estimates as (kT/h) exp(−barrier/kT), with any zero-point term above, and with no entropy or tunnelling. They are for atoms that already lie as at that end, so the supply of a reactant isn't in them. A barrier under 0.15 eV has none, nor has a path with no top between its ends, or an end that is held or that lies over a dip. The isotope ratio is from the harmonic partition functions of the modes above. An error of 0.1 eV is a factor of 18 at 125 °C, and of 6 at 400 °C.", "forward at 125 °C": {"log10_per_second": {"HSE06": -1.0, "HISS": -3.0, "r²SCAN": -0.6}, "spread_in_decades": 2.4, "rate_over_that_with_D_for_every_moving_H": 2.2}, "forward at 400 °C": {"log10_per_second": {"HSE06": 4.9, "HISS": 3.7, "r²SCAN": 5.2}, "spread_in_decades": 1.5, "rate_over_that_with_D_for_every_moving_H": 1.7}, "reverse at 125 °C": {"log10_per_second": {"HSE06": 2.9, "HISS": 2.2, "r²SCAN": 3.2}, "spread_in_decades": 1.0, "rate_over_that_with_D_for_every_moving_H": 2.2}, "reverse at 400 °C": {"log10_per_second": {"HSE06": 7.2, "HISS": 6.8, "r²SCAN": 7.4}, "spread_in_decades": 0.6, "rate_over_that_with_D_for_every_moving_H": 2.1}}, "electrons_in_HSE06": {"gap of Si, eV": 1.13, "start": {"iao_charges": {"H290": -0.08, "H291": -0.13, "Si89": 0.91, "Si83": 0.12, "Si92": 1.11}, "localised orbitals over the valence edge of Si": [{"eV": 1.15, "spin": "both", "filling": 0.0, "largest_shares": {"Si83": 0.1, "Si89": 0.05, "H291": 0.05, "Si67": 0.03}}]}, "top": {"iao_charges": {"H290": 0.0, "H291": 0.13, "Si89": 0.77, "Si83": -0.14, "Si92": 1.1}, "localised orbitals over the valence edge of Si": [{"eV": 1.1, "spin": "both", "filling": 0.0, "largest_shares": {"Si86": 0.07, "H291": 0.07, "Si89": 0.06, "Si75": 0.04}}]}, "end": {"iao_charges": {"H290": 0.02, "H291": 0.02, "Si89": 0.84, "Si83": -0.16, "Si92": 1.12}, "localised orbitals over the valence edge of Si": [{"eV": 0.84, "spin": "both", "filling": 0.0, "largest_shares": {"Si89": 0.32, "Si83": 0.05, "Si86": 0.05}}]}}, "ends_in_HSE06": {"start": [{"atom": "H290", "bonds_angstrom": {"Si89": 1.482}}, {"atom": "H291", "bonds_angstrom": {"Si89": 1.61, "Si83": 1.622}, "bond_angles_degrees": [135.6]}, {"atom": "Si89", "bonds_angstrom": {"H290": 1.482, "O97": 1.605, "H291": 1.61, "Si86": 2.306}, "bond_angles_degrees": [92.0, 103.3, 111.1, 111.6, 114.0, 121.1]}, {"atom": "Si83", "bonds_angstrom": {"H291": 1.622, "Si74": 2.336, "Si92": 2.34, "Si75": 2.343}, "bond_angles_degrees": [89.4, 100.4, 109.3, 115.8, 116.7, 120.1]}, {"atom": "Si92", "bonds_angstrom": {"O103": 1.614, "O98": 1.63, "Si84": 2.314, "Si83": 2.34}, "bond_angles_degrees": [103.0, 106.4, 109.6, 110.3, 110.8, 115.9]}], "end": [{"atom": "H290", "bonds_angstrom": {"H291": 0.752}}, {"atom": "H291", "bonds_angstrom": {"H290": 0.752}}, {"atom": "Si89", "bonds_angstrom": {"O97": 1.605, "Si83": 2.281, "Si86": 2.285}, "bond_angles_degrees": [113.5, 114.9, 123.3]}, {"atom": "Si83", "bonds_angstrom": {"Si89": 2.281, "Si92": 2.337, "Si74": 2.346, "Si75": 2.382}, "bond_angles_degrees": [89.6, 108.2, 110.2, 114.3, 116.2, 117.6]}, {"atom": "Si92", "bonds_angstrom": {"O103": 1.612, "O98": 1.63, "Si84": 2.328, "Si83": 2.337}, "bond_angles_degrees": [102.8, 107.9, 108.6, 110.6, 111.0, 115.1]}]}, "near_atoms_in_HSE06_angstrom": {"start": {"H291": [-0.16, -0.21, -0.62], "H290": [-0.98, 0.94, 1.1], "Si89": [-1.58, 0.38, -0.13], "Si83": [0.35, -1.12, -1.86], "O97": [-2.44, -0.94, 0.18], "Si92": [1.79, -2.25, -0.4], "O98": [2.78, -1.06, 0.12], "O103": [0.95, -2.87, 0.82], "Si74": [1.56, 0.46, -3.08], "Si86": [-2.52, 1.76, -1.73], "Si82": [2.91, 1.78, -1.69], "Si93": [3.8, 0.18, -0.23], "Si75": [-1.29, -2.41, -2.92], "Si96": [-3.73, -1.94, -0.09], "Si216": [0.11, -3.88, 1.76], "Si73": [-1.02, 3.06, -2.98], "O136": [2.53, 2.02, 3.37], "O105": [-3.88, 2.38, 1.14], "O180": [-0.5, -1.59, 4.52], "Si94": [-3.6, 3.2, -0.24], "Si78": [-3.96, 0.37, -2.96], "Si84": [2.97, -3.77, -1.69], "O99": [-2.54, 4.38, 0.12], "Si72": [-2.58, -1.01, -4.29], "O255": [-4.39, 0.34, 2.7], "Si68": [2.96, -0.99, -4.31], "O283": [-3.3, 2.55, 3.75], "Si67": [0.16, -3.72, -4.31], "Si79": [4.35, -2.33, -2.92], "Si76": [1.52, -5.08, -2.99]}, "top, those over 0.1 Å from the start": {"H291": [0.0, 0.0, 0.0], "H290": [-0.57, 0.74, 0.6], "Si89": [-1.48, 0.13, -0.58], "Si83": [0.25, -1.04, -1.76]}, "end, those over 0.1 Å from the start": {"H291": [-0.35, 0.66, 1.53], "H290": [-0.7, 1.31, 1.39], "Si89": [-1.46, 0.03, -0.78], "Si83": [0.29, -1.05, -1.76]}}, "other_routes_in_r²SCAN": ["Its top lies 0.00 eV over the given one's.", "Its top lies 0.16 eV over the given one's."], "run_times": ["r²SCAN relaxation in our DFT code (289 atoms): 183 s on 16 vCPUs (AMD EPYC).", "r²SCAN single point with a search for lower states in our DFT code, 5 runs (288 to 290 atoms): 187 to 565 s each on 32 vCPUs (AMD EPYC, Intel Xeon).", "sketches of the reaction's routes from a model of springs: 3 s on 2 vCPUs (AMD EPYC).", "searches for saddles and their ends with a learned potential, and not DFT (290 atoms): 54 s on one shared H100.", "r²SCAN single point in our DFT code, 4 runs (290 atoms): 103 to 197 s each on 16 vCPUs (Intel Xeon).", "r²SCAN relaxation of a reaction's end in our DFT code, 9 runs (288 to 290 atoms): 168 to 580 s each on 16 vCPUs (AMD EPYC, Intel Xeon).", "r²SCAN elastic band in our DFT code, 3 runs (290 atoms): 839 to 1,295 s each on 32 vCPUs (AMD EPYC, Intel Xeon).", "HSE06 relaxation in our DFT code (289 atoms): 627 s on 32 vCPUs (AMD EPYC).", "HSE06 single point with a search for lower states in our DFT code, 2 runs (288 to 289 atoms): 57 to 73 s each on one H200.", "HSE06 relaxation of a reaction's end in our DFT code (290 atoms): 395 s on 32 vCPUs (AMD EPYC).", "HSE06 relaxation of a reaction's end in our DFT code (290 atoms): 42 s on one H100.", "HSE06 elastic band in our DFT code (290 atoms): 3,570 s on 60 vCPUs (AMD EPYC).", "HSE06 single point with a search for lower states in our DFT code, 3 runs (290 atoms): 1,158 to 4,871 s each on 60 vCPUs (AMD EPYC, Intel Xeon).", "HSE06 relaxation of a reaction's end in our DFT code (288 atoms): 33 s on one H200.", "HISS single point with a search for lower states in our DFT code, 3 runs (290 atoms): 1,880 to 4,709 s each on 60 vCPUs (Intel Xeon).", "HISS single point with a search for lower states in our DFT code, 2 runs (288 to 289 atoms): 76 to 122 s each on one H200.", "r²SCAN displacements of hydrogen in our DFT code, 3 runs (290 atoms): 483 to 738 s each on 16 vCPUs (AMD EPYC, Intel Xeon)."]}